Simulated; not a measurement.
{"formula": "VN", "space_group": "I4/mmm", "property": "relaxed structure and ground state", "method": {"name": "PBE+U (U = 2.4 eV on V)", "program": "dft", "in_general": "The crystal is relaxed with density functional theory in a plane-wave PAW code, using PBE+U, with spin. That is PBE, a GGA functional, with Dudarev's U of 2.4 eV on V, 2.8 eV on Cr, 3.9 eV on Mn, 3.5 eV on Fe, 3.32 eV on Co, 6.2 eV on Ni, 4.38 eV on Mo and 6.2 eV on W. DFT starts from a learned potential's guess (PET-MAD or PET-OMat) where that lies near the starting structure, and from the starting structure too where the guess goes far. A few collinear magnetic orders are tried wherever a moment survives, and the relaxation keeps the starting symmetry unless such an order, or an order of the orbitals, lowers it. All this is at 0 K, for perfectly ordered crystals, without zero-point energy, spin–orbit coupling or long-range dispersion forces. Each U acts on the metal's d orbitals, made orthogonal to its neighbours' orbitals. The values are those that Wang et al. use (2021, Sci. Rep. 11, 15496), but we refitted V's, Cr's and Fe's to measured enthalpies, since theirs act on other orbitals and are too strong on these. With a U the d electrons can settle in several states, so the DFT code searches for the lowest within the cell. Where its orbitals have less symmetry than the crystal, the atoms are free to follow.", "caveats": ["The U was chosen for oxides and halides, and favours moments. In our tests of r²SCAN+U the alloy FeAl, which has no magnetic order, got 2.7 μB on Fe."]}, "notes": ["The U was chosen for oxides and halides, and favours moments. In our tests of r²SCAN+U the alloy FeAl, which has no magnetic order, got 2.7 μB on Fe."], "caution": "Some of these results are doubtful; see the notes after them.", "structure": {"cell": {"a": 2.941, "c": 4.376}, "sites": [["V", "2a", 0, 0, 0], ["N", "2b", 0, 0, 0.5]], "relaxed_in": "PBE+U (U = 2.4 eV on V)", "starting_structure": "a measured one from the Crystallography Open Database", "before_relaxation": {"space_group": "Fm-3m", "cell": {"a": 4.133}, "sites": [["V", "4a", 0, 0, 0], ["N", "4b", 0.5, 0.5, 0.5]]}}, "values": {"volume_Å3_per_atom": 9.46, "density_g_per_cm3": 5.7, "band_gap_eV": 0.0, "magnetic_order": "antiferromagnetic", "net_spin_moment_μB_per_formula_unit": 0.0, "largest_atomic_spin_moment_μB": 1.37}, "measured": ["Measured at an unlisted temperature, in space group Fm-3m: a = 4.133 Å (Sharygin et al., Minerals, 2020; COD 1557477). The relaxed volume is 7.2% larger. The relaxed crystal is less symmetric than the measured one: its cell's shape differs by strains of up to 3.4%."], "notes_on_the_results": {"notes": ["Relaxed VN: space group I4/mmm, 2 atoms in the primitive cell, 9.46 Å³ per atom, 5.70 g/cm³", "The crystal began in space group Fm-3m with 2 atoms in the primitive cell, and lost some of that symmetry.", "Neighbours: V has 6 N (4 at 2.08 and 2 at 2.19 Å) and 12 V (4 at 2.94 and 8 at 3.02 Å) [VN₆ octahedron]. N has 6 V (4 at 2.08 and 2 at 2.19 Å).", "Formation energy: not given, since in PBE+U it is measured from an energy of V fitted to oxides and halides, which may not hold here. In our tests in r²SCAN+U such fitted energies put FeS₂, MoS₂, VN, WC and NiAl 0.3 to 0.6 eV per atom above their measured enthalpies.", "Energy above competing phases: not given, for the same reason.", "Magnetism: antiferromagnetic, with no net moment. Spins are parallel out to 2.94 Å, and opposed in all of the V–V pairs at 3.02 Å and in none at 4.16 Å. The spins form alternating (001) layers, 2.2 Å apart. In the usual cubic axes of the undistorted crystal, they are (100) layers. The pairs that N bridges at over 140° are V–N–V at 4.16 Å (180°) and 4.38 Å (180°), all parallel. The moments within atomic spheres, whose radii are about 0.4 of each atom's shortest bond and so grow with it, are V ±1.37, N ±0.06 μB.", "This is the lowest state found from 12 collinear starts. On the structure relaxed from parallel spins, rougher runs with fewer k-points give the states these energies in meV per V, by the share of V–V pairs that are opposed: half at 2.99 Å, all at 3.04 Å, all at 4.14 Å and none at 4.31 Å, −181; half at 2.99 Å, half at 3.04 Å, all at 4.14 Å and all at 4.31 Å, −166; this order (half at 2.99 Å, all at 3.04 Å, none at 4.14 Å and none at 4.31 Å), −158; half at 2.99 Å, half at 3.04 Å, all at 4.14 Å and half at 4.31 Å, −157; parallel, 0. With each relaxed and with the full k-points, this state lies 189 meV per V below parallel spins. The order that is lowest in the list ends 6.1 meV per V above this one. The list leaves out further states, from −152 up.", "By our own fit to the orders' energies, the couplings compete. So a non-collinear order, which this search leaves out, may be lower on the undistorted crystal, although this order's distortion can make up for that.", "Occupations of the d shells' natural orbitals, out of 1 for each spin, with U = 2.4 eV on V: V, majority 0.89 × 2, 0.31 × 2, 0.25 and minority 0.28, 0.23, 0.18, 0.11 × 2.", "These electrons may settle in several states, and this is the lowest that a search found in this cell. Their orbitals have less symmetry than the starting structure, and the atoms were free to follow. A run that starts from free atoms' orbitals, with high parallel spins, ends instead in another metallic state. Before any relaxation, that lies 8 meV per atom above the lowest state that a search of the orbitals finds.", "Band gap (PBE+U): none, so it is a metal. The density of states at the Fermi level, averaged over about 0.1 eV, is 0.56 per eV per atom."], "on_the_method": {"caveats": ["By our own fit to the orders' energies, the couplings compete. So a non-collinear order, which this search leaves out, may be lower on the undistorted crystal, although this order's distortion can make up for that.", "Formation energy: not given, since in PBE+U it is measured from an energy of V fitted to oxides and halides, which may not hold here. In our tests in r²SCAN+U such fitted energies put FeS₂, MoS₂, VN, WC and NiAl 0.3 to 0.6 eV per atom above their measured enthalpies."]}}, "run_times": {"this_calculation": ["PBE+U single point, 25 runs: from 1 s (4 atoms, 150 k-points, spin-polarised, light settings) to 39 s (8 atoms, 768 k-points, spin-polarised, light settings) on 4 vCPUs (AMD EPYC), summing to 3.2 min.", "PBE+U single point, 3 runs (8 atoms, 768 k-points, spin-polarised, light settings): 13 to 42 s each on 16 vCPUs, summing to 95 s.", "PBE+U search for the lowest filling of the orbitals, 4 runs (spin-polarised, light settings): from 3 s (4 atoms, 64 k-points) to 8 s (2 atoms, 5×5×5 k-mesh) on 4 vCPUs (AMD EPYC), summing to 24 s.", "PBE+U relaxation, 4 runs (2 atoms, spin-polarised): from 43 s (17×17×17 k-mesh, 6 steps) to 75 s (17×17×17 k-mesh, 9 steps) on 4 vCPUs (AMD EPYC), summing to 3.6 min.", "PBE+U relaxation, 6 runs (spin-polarised): from 15 s (4 atoms, 980 k-points, 10 steps) to 85 s (4 atoms, 5,632 k-points, 4 steps) on 16 vCPUs, summing to 5.1 min.", "PBE+U single point with band energies (4 atoms, 5,632 k-points, bands at 450 k-points, spin-polarised): 8 s on 4 vCPUs (AMD EPYC).", "Together these used 2.3 vCPU-hours."]}}